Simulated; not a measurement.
{"formula": "Y10RuAg3", "space_group": "P6_3/mmc", "property": "relaxed structure and formation energy", "method": {"name": "r²SCAN", "program": "dft", "known_error": "On alloys and other crystals with few anions or none in our tests, it missed measured formation enthalpies by 0.05 eV per atom and volumes by 1.5% on average. Its competing phases and elements may have used any of our builds. Put on one zero, their energies agreed within 0.13 meV per atom in nine of ten, but about one magnetic run in fifty ended in another state."}, "notes": ["A learned potential took the relaxation's first steps, and DFT finished it. No distortion of lower symmetry was looked for, except any that an order of spins or orbitals brings, so the crystal may be unstable against one.", "The hull is built from a list of measured and predicted phases of these elements, in the same method. Most of those were relaxed by a learned potential and then loosely by DFT, which in a few left the potential's cell as it was.", "In our tests the cohesive energies of 22 transition metals missed by 0.4 eV per atom on average, and a compound carries its elements' errors in proportion.", "The states at the Fermi level are averaged over about 0.1 eV.", "A label such as Y1 counts that element's sites, in the structure's order.", "The formation energy is relative to hcp Y (ferromagnetic in r²SCAN, unlike the real metal; the moments lower that metal by about 40 meV per Y atom), hcp Ru and fcc Ag.", "Our list of phases has no other structure of this formula, so none was compared."], "caution": "Some of these results are doubtful; see the notes after them.", "structure": {"cell": {"a": 9.514, "c": 9.686}, "sites": [["Y", "2a", 0, 0, 0], ["Y", "6h", 0.5414, 0.0828, 0.25], ["Y", "12k", 0.2087, 0.4174, 0.0603], ["Ru", "2c", "1/3", "2/3", 0.25], ["Ag", "6h", 0.8842, 0.7684, 0.25]], "relaxed_in": "r²SCAN", "before_relaxation": {"source": "a guess, made by putting other elements into another crystal's structure, and relaxing or resizing it with learned potentials", "space_group": "P6_3/mmc", "cell": {"a": 9.523, "c": 9.755}, "sites": [["Y", "2a", 0, 0, 0], ["Y", "6h", 0.5421, 0.0842, 0.25], ["Y", "12k", 0.2091, 0.4182, 0.0609], ["Ru", "2c", "1/3", "2/3", 0.25], ["Ag", "6h", 0.883, 0.766, 0.25]]}}, "values": {"formation_energy_eV_per_atom": -0.243, "energy_above_hull_meV_per_atom": 0, "cohesive_energy_eV_per_atom": 4.25, "band_gap_eV": 0.0, "states_at_fermi_level_per_eV_per_atom": 0.87, "unenhanced_sommerfeld_coefficient_mJ_per_K2_per_mol_of_atoms": 2.05, "density_g_per_cm3": 5.75, "volume_Å3_per_atom": 27.12, "magnetic_order": "ferromagnetic", "kind_of_order_is_decided_in_this_method": false, "net_moment_μB_per_formula_unit": 0.67, "dimensions_of_bonding": 3, "is_polar": false, "nearest_neighbours_Å": {"Y–Ru": 2.76, "Y–Ag": 3.08}, "neighbours": {"Y1": "6 Ag at 3.08 Å and 6 Y at 3.49 Å [icosahedron]", "Y2": "2 Ag at 3.12 Å, 1 Ru at 3.43 Å and 10 Y (4 at 3.51, 2 at 3.58 and 4 at 3.64 Å)", "Y3": "1 Ru at 2.76 Å, 3 Ag (1 at 3.37 and 2 at 3.51 Å) and 10 Y at 3.49 to 3.68 Å", "Ru": "9 Y (6 at 2.76 and 3 at 3.43 Å)", "Ag": "10 Y at 3.08 to 3.51 Å and 2 Ag at 3.30 Å [icosahedron]"}, "lowest_mixture_of_other_formulas": [{"formula": "Y2Ag", "space_group": "Pnma", "share_of_atoms": 0.643, "formation_energy_eV_per_atom": -0.221, "structure_is_by_analogy": true}, {"formula": "Y3Ru", "space_group": "Pnma", "share_of_atoms": 0.286, "formation_energy_eV_per_atom": -0.293, "structure_is_from": "the Materials Project"}, {"formula": "Y", "share_of_atoms": 0.071}], "energy_above_that_mixture_meV_per_atom": -17}, "notes_on_the_results": {"notes": ["The relaxed crystal is itself among the listed phases, one built by analogy with a form of Y₁₀RuCd₃.", "The magnetic order is undecided, since the lowest states are too close to rank with confidence. DFT often gives a metal weak moments that the real one lacks, so this one's may not be real."]}, "run_times": {"relaxation_and_ground_state": ["The learned potential PET-MAD, first guess at the structure, which DFT may not use (28 atoms): 14 s on 4 vCPUs (AMD EPYC).", "r²SCAN single point, 2 runs (28 atoms): 39 s (4×4×4 k-mesh, light settings) and 49 s (3×3×3 k-mesh, spin-polarised) on 4 vCPUs.", "r²SCAN single point, 13 runs: from 15 s (28 atoms, 4×4×4 k-mesh, spin-polarised, light settings) to 99 s (56 atoms, 32 k-points, spin-polarised, light settings) on 16 vCPUs, summing to 9.6 min.", "r²SCAN relaxation (28 atoms, 4×4×4 k-mesh, 4 steps): 31 s on 16 vCPUs (Intel Xeon).", "r²SCAN single point with band energies (28 atoms, 135 k-points, bands at 56 k-points, spin-polarised): 2.1 min on 16 vCPUs (Intel Xeon).", "Together these used 3.4 vCPU-hours."]}}